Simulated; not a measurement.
{"formula": "TlSrVO4", "space_group": "P2_12_12_1", "property": "relaxed structure and formation energy", "method": {"name": "r²SCAN", "program": "our DFT code", "known_error": "On oxides and halides in our tests, it missed measured formation enthalpies by 0.07 eV per atom and volumes by 1% on average. Its competing phases and elements may have used one too. Put on one zero, their energies agreed within 0.13 meV per atom in nine of ten, but about one magnetic run in fifty ended in another state."}, "notes": ["A learned potential took the relaxation's first steps, and DFT finished it. No distortion of lower symmetry was looked for, except any that an order of spins or orbitals brings, so the crystal may be unstable against one.", "The values with spin–orbit coupling rest on a further run, with no atom moved. All the others leave it out. In our tests on six compounds, our DFT code and VASP differed by 0.01 eV per atom on average in the coupling's effect on the formation energy.", "The hull is built from a list of measured and predicted phases of these elements, in the same method. Most of those were relaxed by a learned potential and then loosely by DFT, which in a few left the potential's cell as it was.", "In our tests the cohesive energies of 22 transition metals missed by 0.4 eV per atom on average, and a compound carries its elements' errors in proportion.", "Without spin–orbit coupling, which lowers free atoms of Tl, Pb, Bi and Po, the cohesive energy is too high.", "A label such as O1 counts that element's sites, in the structure's order.", "Our list of phases has no other structure of this formula, so none was compared.", "In our tests on thirteen oxides of pentavalent V, the gap in r²SCAN was from 13% narrower than the measured one to 30% wider, and more often wider."], "structure": {"cell": {"a": 5.863, "b": 7.572, "c": 10.01}, "sites": [["Tl", "4a", 0.0211, 0.0857, 0.422], ["Sr", "4a", 0.0234, 0.2508, 0.7949], ["V", "4a", 0.0155, 0.5319, 0.418], ["O", "4a", -0.001, 0.4486, 0.5776], ["O", "4a", 0.069, 0.7517, 0.4357], ["O", "4a", 0.238, 0.9923, 0.1643], ["O", "4a", 0.2459, 0.4504, 0.3329]], "relaxed_in": "r²SCAN", "before_relaxation": {"source": "a measured one from the Crystallography Open Database", "space_group": "P2_12_12_1", "cell": {"a": 5.846, "b": 7.572, "c": 10.012}, "sites": [["Tl", "4a", 0.0171, 0.0875, 0.4221], ["Sr", "4a", 0.0201, 0.2507, 0.7949], ["V", "4a", 0.0134, 0.5318, 0.4176], ["O", "4a", 0.0015, 0.4511, 0.58], ["O", "4a", 0.0678, 0.7522, 0.4306], ["O", "4a", 0.2451, 0.9911, 0.1614], ["O", "4a", 0.2479, 0.455, 0.3345]]}}, "values": {"formation_energy_eV_per_atom": -2.587, "energy_above_hull_meV_per_atom": 0, "cohesive_energy_eV_per_atom": 5.43, "band_gap_eV": 3.45, "gap_is_direct": false, "least_direct_gap_eV": 3.59, "density_g_per_cm3": 6.08, "volume_Å3_per_atom": 15.87, "magnetic_order": "none", "formation_energy_with_spin_orbit_eV_per_atom": -2.563, "band_gap_with_spin_orbit_eV": 3.37, "least_direct_gap_with_spin_orbit_eV": 3.49, "dimensions_of_bonding": 3, "is_polar": false, "nearest_neighbours_Å": {"V–O": 1.7, "Tl–O": 2.55, "Sr–O": 2.57}, "neighbours": {"Tl": "5 O at 2.55 to 2.96 Å [3 more O at 3.07 to 3.16 Å]", "Sr": "8 O at 2.57 to 2.77 Å", "V": "4 O at 1.70 to 1.73 Å [VO₄ tetrahedron, angles 105 to 112°]", "O1 and O2": "1 V at 1.70 to 1.72 Å, 2 Sr at 2.62 to 2.77 Å and 1 Tl at 2.55 to 2.81 Å", "O3": "1 V at 1.73 Å, 2 Sr at 2.60 and 2.66 Å and 2 Tl at 2.87 and 2.96 Å", "O4": "1 V at 1.71 Å, 2 Sr at 2.57 and 2.66 Å and 1 Tl at 2.95 Å"}, "shortest_distances_of_other_pairs_Å": {"Sr–V": 3.33, "Tl–V": 3.38, "Tl–Sr": 3.81, "Sr–Sr": 3.9}, "lowest_mixture_of_other_formulas": [{"formula": "Sr3V2O8", "space_group": "R-3m", "share_of_atoms": 0.619, "formation_energy_eV_per_atom": -3.125, "structure_is_from": "the Materials Project"}, {"formula": "Tl3VO4", "space_group": "P6_3", "share_of_atoms": 0.381, "formation_energy_eV_per_atom": -1.685, "structure_is_from": "our own calculations"}], "energy_above_that_mixture_meV_per_atom": -10}, "measured": ["Measured at an unlisted temperature: a = 5.846 Å, b = 7.572 Å and c = 10.012 Å (Boje and Müller-Buschbaum, Zeitschrift für anorganische und allgemeine Chemie, 1992; COD 2002532). The relaxed volume is 0.3% larger. In the measured cell, the relaxed fractional coordinates put every atom within 0.06 Å of its measured place.", "Measured: volume 15.83 Å³/atom (diffraction)."], "notes_on_the_results": {"notes": ["Through its 5 O, Tl shares faces with 2 Sr, edges with 2 Sr and 1 V, and corners with 2 Tl (Tl–O–Tl 176°) and 3 V. Through its 8 O, Sr shares faces with 2 Tl and 2 Sr, edges with 2 Tl and 2 V, and corners with 2 Sr and 4 V. Through its 4 O, V shares edges with 1 Tl and 2 Sr, and corners with 3 Tl and 4 Sr.", "The formation energy is relative to hcp Tl, fcc Sr (ferromagnetic in r²SCAN, unlike the real metal; the moments lower that metal by about 8 meV per Sr atom), bcc V and O₂ molecules.", "The relaxed crystal is itself among the listed phases, one from the Materials Project, and the Materials Project or the COD lists a sample in its space group.", "No moments survive from a start with parallel spins.", "The band gap is indirect, from a point near k = (0.3, 0, 0) to the zone-boundary point k = (0, 0.5, 0). The least direct gap lies at a point near k = (0, 0.33, 0). Here k is in the reciprocal axes of the conventional cell."]}, "run_times": {"relaxation_and_ground_state": ["The learned potential PET-OMat, first guess at the structure, which DFT may not use (28 atoms): 8 s on 4 vCPUs (AMD EPYC).", "Our DFT code, r²SCAN single point, 3 runs (28 atoms): from 12 s (18 k-points) to 95 s (90 k-points) on 4 vCPUs (Intel Xeon), summing to 2.4 min.", "Our DFT code, r²SCAN relaxation (28 atoms, 24 k-points, 6 steps): 32 s on 4 vCPUs (AMD EPYC 9R45).", "Our DFT code, r²SCAN single point with band energies, 2 runs (28 atoms, 24 k-points): 42 s (bands at 18 k-points) and 69 s (bands at 58 k-points) on 4 vCPUs (Intel Xeon 6975P-C).", "Our DFT code, r²SCAN+SOC single point with band energies (28 atoms, 18 k-points, bands at 15 k-points): 2.9 min on 4 vCPUs (Intel Xeon Platinum 8259CL).", "Together these used 31 vCPU-minutes."]}}